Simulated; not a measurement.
{"formula": "CsLiMo3O10", "space_group": "Pnma", "property": "spin–orbit splittings at the band edges", "method": {"name": "r²SCAN with spin–orbit coupling", "program": "dft", "known_error": "In our tests on 11 semiconductors with no atom heavier than tellurium, r²SCAN's split-off energies were typically 5% under the measured ones (in Carrier and Wei, arXiv:cond-mat/0403409), while its gaps are usually too narrow, and its spin splittings have had only one test against measurement (Sakano et al., arXiv:1205.3005)."}, "notes": ["The bands, and so the gap, were made self-consistent with spin–orbit coupling, with no atom moved.", "The crystal has an inversion, which with time reversal keeps every level twofold, so no band's spins are split.", "Coordinates of k are in the reciprocal axes of the conventional cell.", "The remaining notes are on the crystal's structure and ground state.", "In a wide-gap oxide of Ti, V, Nb, Ta, Mo or W, the gap in r²SCAN is typically 0 to 15% below the measured edge of absorption, by our tests."], "structure": {"cell": {"a": 8.76, "b": 7.558, "c": 14.004}, "sites": [["Cs", "4c", 0.0937, 0.25, 0.1022], ["Li", "4c", 0.0593, 0.25, 0.8456], ["Mo", "4c", 0.1722, 0.25, 0.5983], ["Mo", "8d", 0.1339, 0.5001, 0.4023], ["O", "4c", 0.137, 0.25, 0.4353], ["O", "4c", 0.1465, 0.25, 0.7195], ["O", "4c", 0.3688, 0.25, 0.5823], ["O", "4c", 0.4177, 0.25, 0.9173], ["O", "8d", 0.0952, 0.0281, 0.2844], ["O", "8d", 0.1144, 0.0145, 0.5632], ["O", "8d", 0.173, 0.0471, 0.9068]], "relaxed_in": "r²SCAN", "starting_structure": "a measured one from the Crystallography Open Database"}, "values": {"r²SCAN_gap_without_the_coupling_eV": 3.08, "r²SCAN_gap_with_the_coupling_eV": 3.06, "valence_top_at": "Γ", "conduction_bottom_at": "zone-boundary point k = (0, 0.5, 0.5)", "valence_spin_splitting_meV": 0, "valence_spin_splitting_coefficient_α_eV_Å": 0, "conduction_spin_splitting_meV": 0, "conduction_spin_splitting_coefficient_α_eV_Å": 0}, "ground_state": {"method": "r²SCAN", "program": "dft", "energy_above_hull_meV_per_atom": 1, "magnetic_order": "none"}, "notes_on_the_results": {"notes": ["Without the coupling, neither edge is a threefold level that lies clear of the other bands, so no split-off energy is given."]}, "run_times": {"this_property": ["r²SCAN+SOC single point with band energies (60 atoms, 12 k-points, with a search for the band edges over many further k-points): 60 s on 16 vCPUs (Intel Xeon)."]}}